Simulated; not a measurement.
{"property": "core-level binding energies and their shifts (XPS)", "surface": "bare Ir(111)", "species": "HCHO (formaldehyde), after a reaction on the surface. It is split into CHO (bonded to the surface's Ir) and H (bonded to the surface's Ir). Within the adsorbate 1 C–H bond opened.", "series": ["Core levels of the products of the adsorption of HCHO on the close-packed faces of bare metals, changing the metal"], "slab": "The slab was cut from the bulk crystal, with 4 atomic layers. The lowest 2 are held at the bulk's places. Here its cell has 64 Ir, C, O and 2 H in all, on 1.02 nm², which makes 0.98 of the added species per nm².", "definition": "A binding energy is the energy that takes one electron out of that atom's core shell, with the other electrons relaxed and the nuclei held, as in the main line of an X-ray photoelectron spectrum (XPS). It counts from the Fermi level. For a shift from a gas, the clean face's work function is added. A shift is this line less the other, so that a positive one is a higher binding energy. Its initial-state part is the change in the depth of the shell's Kohn–Sham level without a hole, and its final-state part is the rest, which is negative where the hole is better screened. Satellites, multiplets and vibrations are left out.", "method": "Plane-wave PAW DFT in VASP 6.6.1, in r²SCAN, RPBE and PBEsol, all on that one structure, with a cutoff of 450 eV, real-space projectors, Gaussian smearing of 0.15 eV, a shifted 3×3 mesh, and the Coulomb kernel cut off across the vacuum. The PAW files are Ir, C, O and H. Each energy is the difference of two self-consistent total energies, with and without the hole (ΔSCF). The hole is spherical and has no spin, and the rest of the core is frozen. The runs have no spin. The electron goes to the Fermi level. Our own classical correction, for a charge and its mirror image with the calculated dipole, takes out the repulsion of the hole's periodic images. Charges are Bader's, from critic2, and count the hole's own. They're only a rough guide to a shift, since a hole makes its atom's basin swell, and the border between two atoms of one element moves easily. So a species' gain of Bader electrons overstates what the hole draws from the slab, most of all where its atom is bonded to the surface. A bond here is a distance within about 0.4 Å of the sum of two covalent radii.", "scale": "The calculation gives only differences, so each functional is made to match one measured line of each element, which no shift depends on: O 1s at 539.9 eV in H2O gas (as given by Ozaki et al., 2016); C 1s at 290.84 eV in CH4 gas (as given by Wang and Chong, 2025); Ir 4f7/2 at 60.8 eV from the Fermi level in iridium (as given by the X-Ray Data Booklet).", "known_errors": "Our lab check was on faces of metals, clean and with atoms or small molecules. r²SCAN missed 19 measured shifts of the substrate's own top atoms by 0.07 eV on average, or 20% of their mean size (RPBE by 0.06 eV and PBEsol by 0.06 eV), and by 0.1 at most, and had the right sign in 15 of the 15 of 0.2 eV or more. It missed 34 binding energies by 0.20 eV on average, or 0.05% (RPBE by 0.26 eV and PBEsol by 0.27 eV), and by 0.7 at most. In a change of those from one species or surface to another it missed by 0.29 eV, or 23% of the changes' mean size. That met our own marks. On the molecules by which we chose the PAW files, r²SCAN's shifts differed on average from those of all-electron PySCF, whose whole core relaxes, by 0.03 eV for O (2%; 8 molecules; 0.05 eV in the final-state part alone) and 0.05 eV for C (1%; 10 molecules; 0.03 eV in the final-state part alone). No all-electron calculation has tested the frozen core of Ir. In tests on Al, Cu or Ru, a line moved by 0.02 eV on average and 0.07 at most with the holes twice as far apart, at the same coverage (6 holes, in PBEsol); by 0.01 eV on average and 0.02 at most with a finer k-mesh (6 holes, in PBEsol); by 0.04 eV on average and 0.14 at most with a cutoff of 600 eV and exact projectors (6 holes, in r²SCAN). At the top of a tall species the holes' distance moved one by 0.11 eV. No thicker slab of a metal was tested. No shift of a surface species from a free molecule was checked against measurements, and such a one also has the error of the face's vacuum level. The lines are for this coverage, and include the field of the species in the other cells. In three PBEsol tests outside metals, a quarter of the coverage moved a line by 0.14 to 0.37 eV, or 14 to 27% of the species' change to the vacuum level. A line also depends on its structure: bonds 0.02 Å shorter moved one molecule's Hf 4f by 0.22 eV.", "substrate": {"about": "Its own lines are of a hole in a supercell of 64 atoms of the bulk crystal, at the slab's calculated lattice. The scales' crystals have lattices of their own, so even a pure metal's line can differ a little from the one that sets its scale.", "binding_energy_eV": {"Ir 4f7/2": {"r²SCAN": 60.81, "RPBE": 60.81, "PBEsol": 60.81}}, "clean_face's_work_function_eV": {"r²SCAN": 5.56, "RPBE": 5.35, "PBEsol": 5.64}, "work_function_with_the_species_in_r²SCAN_eV": 5.27}, "lines": [{"line": "O 1s", "atom": "O1", "which_is": "O in CHO, bonded to C, and to Ir of the surface", "atoms_like_it_with_itself": 1, "bond_lengths_ang": {"C": [1.25], "surface Ir": [2.14]}, "height_over_the_clean_face's_outermost_heavy_atom_ang": 2.1, "binding_energy_eV": {"r²SCAN": 530.98, "RPBE": 531.02, "PBEsol": 531.16}, "shifts": [{"from": "free HCHO's O bonded to C", "eV": {"r²SCAN": -2.9, "RPBE": -3.09, "PBEsol": -2.8}, "initial-state_part_in_r²SCAN_eV": 1.76, "final-state_part_in_r²SCAN_eV": -4.66}], "in_r²SCAN": {"bader_charge_without_and_with_the_hole_e": [-1.07, -0.72], "species'_gain_of_bader_electrons_with_the_hole": 0.82, "correction_for_the_hole's_images_already_included_eV": -0.01}}, {"line": "C 1s", "atom": "C2", "which_is": "C in CHO, bonded to H and O, and to Ir of the surface", "atoms_like_it_with_itself": 1, "bond_lengths_ang": {"H": [1.1], "O": [1.25], "surface Ir": [1.95]}, "height_over_the_clean_face's_outermost_heavy_atom_ang": 1.9, "binding_energy_eV": {"r²SCAN": 285.19, "RPBE": 285.12, "PBEsol": 285.25}, "shifts": [{"from": "free HCHO's C bonded to 2 H and O", "eV": {"r²SCAN": -3.89, "RPBE": -4.0, "PBEsol": -3.69}, "initial-state_part_in_r²SCAN_eV": 1.08, "final-state_part_in_r²SCAN_eV": -4.97}], "in_r²SCAN": {"bader_charge_without_and_with_the_hole_e": [0.73, -0.17], "species'_gain_of_bader_electrons_with_the_hole": 1.08, "correction_for_the_hole's_images_already_included_eV": 0.0}}, {"line": "Ir 4f7/2", "atom": "Ir3", "which_is": "surface Ir bonded to 9 Ir, and to C of the species", "atoms_like_it_with_itself": 1, "bond_lengths_ang": {"Ir": "2.72 to 2.81", "species C": [1.95]}, "height_over_the_clean_face's_outermost_heavy_atom_ang": 0.2, "binding_energy_eV": {"r²SCAN": 60.69, "RPBE": 60.67, "PBEsol": 60.66}, "shifts": [{"from": "the substrate's own line", "eV": {"r²SCAN": -0.12, "RPBE": -0.14, "PBEsol": -0.15}, "initial-state_part_in_r²SCAN_eV": -0.36, "final-state_part_in_r²SCAN_eV": 0.24}], "in_r²SCAN": {"bader_charge_without_and_with_the_hole_e": [0.04, -0.12], "correction_for_the_hole's_images_already_included_eV": 0.0}}, {"line": "Ir 4f7/2", "atom": "Ir4", "which_is": "surface Ir bonded to H and 9 Ir", "atoms_like_it_with_itself": 1, "bond_lengths_ang": {"H": [1.59], "Ir": "2.68 to 2.78"}, "height_over_the_clean_face's_outermost_heavy_atom_ang": 0.0, "binding_energy_eV": {"r²SCAN": 60.54, "RPBE": 60.54, "PBEsol": 60.52}, "shifts": [{"from": "the substrate's own line", "eV": {"r²SCAN": -0.27, "RPBE": -0.27, "PBEsol": -0.29}, "initial-state_part_in_r²SCAN_eV": -0.44, "final-state_part_in_r²SCAN_eV": 0.17}], "in_r²SCAN": {"bader_charge_without_and_with_the_hole_e": [-0.02, -0.2], "correction_for_the_hole's_images_already_included_eV": 0.0}}, {"line": "Ir 4f7/2", "atom": "Ir5", "which_is": "surface Ir bonded to 9 Ir, and to O of the species", "atoms_like_it_with_itself": 1, "bond_lengths_ang": {"Ir": "2.68 to 2.78", "species O": [2.14]}, "height_over_the_clean_face's_outermost_heavy_atom_ang": 0.1, "binding_energy_eV": {"r²SCAN": 60.64, "RPBE": 60.64, "PBEsol": 60.65}, "shifts": [{"from": "the substrate's own line", "eV": {"r²SCAN": -0.17, "RPBE": -0.17, "PBEsol": -0.16}, "initial-state_part_in_r²SCAN_eV": -0.21, "final-state_part_in_r²SCAN_eV": 0.04}], "in_r²SCAN": {"bader_charge_without_and_with_the_hole_e": [0.18, 0.01], "correction_for_the_hole's_images_already_included_eV": 0.0}}], "agreement_of_the_functionals": {"shifts_whose_sign_they_agree_on": 5, "shifts_whose_sign_they_disagree_on": 0, "their_mean_span": "0.13 eV, or 9% of the shifts' mean size"}, "clean_face's_top_atoms'_binding_energies_in_r²SCAN_eV": ["Ir bonded to 9 Ir, 0.0 Å deep: 60.34", "Ir bonded to 12 Ir, 2.2 Å deep: 60.96"], "structure": {"about": "In Å, with z along the outward normal. The atoms with lines are numbered, and the rest of the species and the slab's nearest atoms follow.", "cell_ang": [[10.844, 0.0, 0.0], [-5.422, 9.391, 0.0], [0.0, 0.0, 20.0]], "atoms": ["O1 0.00 0.00 0.00", "C2 0.60 -1.09 -0.14", "Ir3 0.95 -1.80 -1.92", "Ir4 -1.83 -1.84 -2.04", "Ir5 -0.42 0.55 -2.03", "H 0.91 -1.61 0.78", "H -2.00 -1.84 -0.47", "Ir -1.75 1.29 -4.23", "Ir -4.51 -1.82 -2.10", "Ir -3.12 -1.04 -4.26", "Ir -3.14 -4.18 -2.10", "Ir -1.76 -3.38 -4.27", "Ir 0.93 1.29 -4.25", "Ir -1.78 2.90 -2.10", "Ir 0.95 2.89 -2.10", "Ir 2.30 -4.16 -2.09", "Ir 3.66 -1.82 -2.09", "Ir -0.42 -1.05 -4.24", "Ir -3.15 0.54 -2.10", "Ir -0.41 -4.18 -2.10", "Ir 2.34 0.55 -2.12", "Ir 2.28 -1.05 -4.27", "Ir 0.94 -3.37 -4.26"]}, "run_times": ["the ground state of a slab in VASP, in PBEsol and then RPBE and then r²SCAN (68 atoms): 1,023 s on 16 vCPUs (AMD EPYC).", "a core hole of a slab in VASP, in PBEsol and then RPBE and then r²SCAN, 5 runs (68 atoms): 1,727 to 2,858 s each on 16 vCPUs (AMD EPYC, Intel Xeon)."]}